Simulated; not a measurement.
{"formula": "Nb4NiInC2", "space_group": "P-6m2", "property": "electric field gradients and quadrupole couplings", "method": {"name": "r²SCAN", "program": "our DFT code", "known_error": "In our tests on 74 crystals, 83 quadrupole couplings of various elements lay typically 10% from the measured ones, and within 25% four times in five, though small ones can be far off."}, "notes": ["The gradients are for atoms at rest. Vzz is the tensor's principal value of largest size. A coupling is the size of eQVzz/h, for the isotope's tabulated quadrupole moment Q (Stone, IAEA, INDC(NDS)-0833, 2021). A site's number counts its element's sites in the structure's order.", "Spin–orbit coupling is left out, which can move the gradients at and beside In. In our tests it moved some heavy elements' by next to nothing, and Bi's in Bi₂Se₃ by over half.", "The gradient at Ni is less sure than the known error says. In our repeats of gradients over 0.3 × 10²¹ V/m² that passed our other checks, our DFT code's and VASP's sizes differed by over a quarter at 17 of 48 sites of Ni and 12 of 44 of Ir, against 4% of all others.", "At Nb1, Nb2, Ni and C, a coarser mesh of k-points may change the gradient by up to a quarter, or by 0.04 × 10²¹ V/m² where it is small."], "caution": "Some of these results are doubtful; see the notes after them.", "structure": {"cell": {"a": 3.141, "c": 13.633}, "sites": [["Nb", "2g", 0, 0, 0.3217], ["Nb", "2h", "1/3", "2/3", 0.1415], ["Ni", "1a", 0, 0, 0], ["In", "1d", "1/3", "2/3", 0.5], ["C", "2i", "2/3", "1/3", 0.2313]], "relaxed_in": "r²SCAN", "starting_structure": "a calculated one from the Open Quantum Materials Database"}, "values": {"sites": {"Nb1": {"Vzz_1e21_V_per_m2": 4.17, "asymmetry": 0.0, "isotope": "93Nb", "quadrupole_coupling_size_MHz": 32.3, "highest_NQR_line_MHz": 5.38}, "Nb2": {"Vzz_1e21_V_per_m2": 3.15, "asymmetry": 0.0, "isotope": "93Nb", "quadrupole_coupling_size_MHz": 24.3, "highest_NQR_line_MHz": 4.06}, "Ni": {"Vzz_1e21_V_per_m2": -4.01, "asymmetry": 0.0, "isotope": "61Ni", "quadrupole_coupling_size_MHz": 15.7, "highest_NQR_line_MHz": 7.86}, "In": {"Vzz_1e21_V_per_m2": -20.3, "asymmetry": 0.0, "Vzz_axis": "along c", "isotope": "115In", "quadrupole_coupling_size_MHz": 379, "highest_NQR_line_MHz": 63.1}, "C": {"Vzz_1e21_V_per_m2": 0.01}}}, "ground_state": {"method": "r²SCAN", "program": "our DFT code", "energy_above_hull_meV_per_atom": 92, "magnetic_order": "none"}, "notes_on_the_results": {"notes": ["By Löwdin's projections, In's p orbital along the axis of Vzz holds 0.97 electrons, and the two across it 0.64 each on average. These counts move charge from anions to cations, so they compare only between sites with like neighbours, and to about 0.03 electron. In our tests such counts followed large changes of a gradient, but not always those of about 10%.", "At C the asymmetry comes out as 0.00. Only Vzz is given as a value, and it shows only that the gradient is near zero, since in a metal so small a one may be mostly the k-mesh's noise."]}, "run_times": {"this_property": ["Our DFT code, r²SCAN single point with electric field gradients (8 atoms, 4,056 k-points): 36 s on 16 vCPUs (Intel Xeon).", "Our DFT code, r²SCAN single point with electric field gradients (8 atoms, 2,000 k-points): 51 s on 4 vCPUs (Intel Xeon).", "Our DFT code, r²SCAN single point (8 atoms, 1,024 k-points): 63 s on 4 vCPUs (Intel Xeon).", "Together these used 17 vCPU-minutes."]}}